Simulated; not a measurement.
{"formula": "LaNi5", "space_group": "P6/mmm", "property": "relaxed structure and ground state", "method": {"name": "BEEF-vdW", "program": "VASP 6.6.1", "in_general": "The crystal is relaxed with density functional theory in VASP, a plane-wave PAW code, using BEEF-vdW, a nonlocal van der Waals functional that was trained on molecules, solids and surfaces, with spin. DFT starts from a learned potential's guess (PET-MAD or PET-OMat) where that lies near the starting structure, and from the starting structure too where the guess goes far. A few collinear magnetic orders are tried wherever a moment survives, and the relaxation keeps the starting symmetry unless such an order lowers it. All this is at 0 K, for perfectly ordered crystals, without zero-point energy, spin–orbit coupling or a Hubbard U. VASP gives the energies, forces and stresses, and our own optimiser moves the atoms and the cell, with the stress corrected for the finite cutoff."}, "structure": {"cell": {"a": 5.04, "c": 4.02}, "sites": [["La", "1a", 0, 0, 0], ["Ni", "2c", "1/3", "2/3", 0], ["Ni", "3g", 0.5, 0, 0.5]], "relaxed_in": "BEEF-vdW", "starting_structure": "a measured one from the Crystallography Open Database", "before_relaxation": {"space_group": "P6/mmm", "cell": {"a": 5.013, "c": 3.987}, "sites": [["La", "1a", 0, 0, 0], ["Ni", "2c", "1/3", "2/3", 0], ["Ni", "3g", 0.5, 0, 0.5]]}}, "values": {"volume_Å3_per_atom": 14.74, "density_g_per_cm3": 8.12, "formation_energy_eV_per_atom": -0.296, "band_gap_eV": 0.0, "magnetic_order": "ferromagnetic", "net_spin_moment_μB_per_formula_unit": 1.5, "largest_atomic_spin_moment_μB": 0.4}, "measured": ["Measured at an unlisted temperature: a = 5.013 Å and c = 3.987 Å (Kisi et al., Journal of Alloys and Compounds, 1992; COD 1000025). The relaxed volume is 1.9% larger."], "notes_on_the_results": {"notes": ["Relaxed LaNi₅: space group P6/mmm, 6 atoms in the primitive cell, 14.74 Å³ per atom, 8.12 g/cm³", "Neighbours: La has 18 Ni (6 at 2.91 and 12 at 3.22 Å) and 2 La at 4.02 Å. Ni1 has 9 Ni (6 at 2.48 and 3 at 2.91 Å) and 3 La at 2.91 Å. Ni2 has 8 Ni (4 at 2.48 and 4 at 2.52 Å) and 4 La at 3.22 Å [icosahedron].", "Formation energy: −0.296 eV per atom, from double hcp La (space group P6_3/mmc) and ferromagnetic fcc Ni (space group Fm-3m).", "Magnetism: ferromagnetic, with a net moment of 1.50 μB per formula unit (μ₀M = 0.198 T). The moments within atomic spheres, whose radii are about 0.4 of each atom's shortest bond and so grow with it, are La −0.06, Ni1 0.31, Ni2 0.40 μB. DFT often gives a metal weak moments that the real one lacks, so these may not be real.", "This is the lowest state found from 11 collinear starts. On the structure relaxed from parallel spins, rougher runs with fewer k-points give the states these energies in meV per Ni: parallel, 0; no moments, +12.4. With each relaxed and with the full k-points, the best other state lies 12.0 meV per Ni higher.", "Band gap (BEEF-vdW): none, so it is a metal. The density of states at the Fermi level, averaged over about 0.1 eV, is 0.82 per eV per atom. Its spin polarisation is 57%, in favour of the minority spin."]}, "run_times": {"this_calculation": ["VASP, BEEF-vdW single point, 15 runs: from 88 s (6 atoms, 392 k-points, spin-polarised, light settings) to 1.9 h (12 atoms, 192 k-points, spin-polarised, light settings) on 16 vCPUs, summing to 3.5 h.", "The learned potential PET-OMat, finite-difference Hessian to precondition DFT's relaxation, 3 runs (6 atoms): 9 to 14 s each on 4 vCPUs (AMD EPYC), summing to 35 s.", "VASP, BEEF-vdW relaxation, 3 runs (6 atoms): from 4.1 min (288 k-points, 3 steps) to 12 min (640 k-points, 6 steps) on 16 vCPUs, summing to 23 min.", "VASP, BEEF-vdW single point with band energies (6 atoms, 640 k-points, bands at 136 k-points, spin-polarised): 10 min on 16 vCPUs (AMD EPYC).", "Together these used 65 vCPU-hours."]}}